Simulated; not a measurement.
{"formula": "Y3Mg2Rh3Zn", "space_group": "Amm2", "property": "Bader charges", "method": {"name": "r²SCAN, with Bader's analysis of the density", "program": "our DFT code", "known_error": "In our tests on over 100 crystals, our DFT code's and VASP's mean charges of an element differed by 0.01 e in the median, and by about 0.3 e at most, in perchlorates, where our DFT code's match a calculation with all the electrons."}, "notes": ["Sites are numbered by element in the order of the structure's list, and are given only where an element's atoms differ by 0.05 e or more.", "A Bader charge is not an oxidation state: in a salt it's usually smaller, and in an alloy it also counts how the atoms share the space.", "Our own script averages the atoms' charges, and gives any maximum of the density on a bond between two like atoms of a non-metal or metalloid to those atoms.", "Electrons between the atoms, as in an electride, count as an atom's unless the density has a maximum there."], "structure": {"cell": {"a": 3.981, "b": 12.5, "c": 7.21}, "sites": [["Y", "2a", 0, 0, 0], ["Y", "4d", 0, 0.2008, 0.3645], ["Mg", "4e", 0.5, 0.1198, 0.6953], ["Rh", "2a", 0, 0, 0.561], ["Rh", "4e", 0.5, 0.1666, 0.0735], ["Zn", "2b", 0.5, 0, 0.329]], "relaxed_in": "r²SCAN", "starting_structure": "a calculated one from the Open Quantum Materials Database"}, "values": {"mean_charges_e": {"Y": 1.6, "Mg": 1.41, "Rh": -2.45, "Zn": -0.26}, "charges_of_unlike_sites_e": {"Rh1": -2.61, "Rh2": -2.37}, "mean_basin_volumes_Å3": {"Y": 16.1, "Mg": 7.2, "Rh": 33.0, "Zn": 17.6}}, "ground_state": {"method": "r²SCAN", "program": "our DFT code", "energy_above_hull_meV_per_atom": 8, "magnetic_order": "none"}, "run_times": {"this_property": ["Our DFT code, r²SCAN single point with Bader charges (9 atoms, 480 k-points): 42 s on 4 vCPUs (AMD EPYC)."]}}